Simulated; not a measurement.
{"formula": "Ti8FeZn3", "space_group": "P4/mmm", "property": "relaxed structure and formation energy", "method": {"name": "r²SCAN", "program": "dft", "known_error": "On alloys and other crystals with few anions or none in our tests, it missed measured formation enthalpies by 0.05 eV per atom and volumes by 1.5% on average. Its competing phases and elements may have used any of our builds. Put on one zero, their energies agreed within 0.13 meV per atom in nine of ten, but about one magnetic run in fifty ended in another state."}, "notes": ["A learned potential took the relaxation's first steps, and DFT finished it. No distortion of lower symmetry was looked for, except any that an order of spins or orbitals brings, so the crystal may be unstable against one.", "The hull is built from a list of measured and predicted phases of these elements, in the same method. Most of those were relaxed by a learned potential and then loosely by DFT, which in a few left the potential's cell as it was.", "In our tests the cohesive energies of 22 transition metals missed by 0.4 eV per atom on average, and a compound carries its elements' errors in proportion.", "The states at the Fermi level are averaged over about 0.1 eV.", "A label such as Ti1 counts that element's sites, in the structure's order.", "The formation energy is relative to ω-Ti (lower in r²SCAN than its usual form), ferromagnetic bcc Fe and hcp Zn.", "Our list of phases has no other structure of this formula, so none was compared.", "r²SCAN puts the magnetic metals Cr, Fe and Co too low in energy beside many of their compounds, so one that has been made can seem unstable, most of all where that element is among its competing phases. In our tests, the formation energies of CoSb, Co₂P, Zr₂Co, HfCo₂, FeGe, FeSi and Cr₃Si lay about 0.1 to 0.2 eV per atom above measured ones, but those of Pt's alloys with Cr or Fe (CrPt₃, FePt, FePt₃ and Fe₃Pt) lay about as far below."], "values": {"formation_energy_eV_per_atom": -0.163, "energy_above_hull_meV_per_atom": 11, "cohesive_energy_eV_per_atom": 4.04, "band_gap_eV": 0.0, "states_at_fermi_level_per_eV_per_atom": 0.75, "unenhanced_sommerfeld_coefficient_mJ_per_K2_per_mol_of_atoms": 1.78, "density_g_per_cm3": 5.65, "volume_Å3_per_atom": 15.56, "magnetic_order": "none", "dimensions_of_bonding": 3, "is_polar": false, "nearest_neighbours_Å": {"Ti–Fe": 2.57, "Ti–Zn": 2.75}, "neighbours": {"Ti1, Ti2 and Ti4": "4 Zn at 2.75 Å and 8 Ti at 2.81 to 2.98 Å", "Ti3": "4 Fe at 2.57 Å and 9 Ti (4 at 2.82, 1 at 2.92 and 4 at 2.98 Å)", "Fe": "8 Ti at 2.57 Å and 4 Fe at 2.98 Å", "Zn1 and Zn2": "8 Ti at 2.75 Å and 4 Zn at 2.98 Å [cuboctahedron]"}, "lowest_mixture_of_other_formulas": [{"formula": "Ti2Zn", "space_group": "I4/mmm", "share_of_atoms": 0.75, "formation_energy_eV_per_atom": -0.18, "structure_is_from": "the Materials Project"}, {"formula": "TiFe", "space_group": "Pm-3m", "share_of_atoms": 0.167, "formation_energy_eV_per_atom": -0.228, "structure_is_from": "the Materials Project"}, {"formula": "Ti", "share_of_atoms": 0.083}], "energy_above_that_mixture_meV_per_atom": 11}, "structure": {"cell": {"a": 2.984, "c": 20.972}, "sites": [["Ti", "2g", 0, 0, 0.1585], ["Ti", "2g", 0, 0, 0.3272], ["Ti", "2h", 0.5, 0.5, 0.0696], ["Ti", "2h", 0.5, 0.5, 0.4161], ["Fe", "1a", 0, 0, 0], ["Zn", "1b", 0, 0, 0.5], ["Zn", "2h", 0.5, 0.5, 0.2428]], "relaxed_in": "r²SCAN", "before_relaxation": {"source": "a guess, made by putting other elements into another crystal's structure, and relaxing or resizing it with learned potentials", "space_group": "P4/mmm", "cell": {"a": 2.988, "c": 21.164}, "sites": [["Ti", "2g", 0, 0, 0.1581], ["Ti", "2g", 0, 0, 0.327], ["Ti", "2h", 0.5, 0.5, 0.0688], ["Ti", "2h", 0.5, 0.5, 0.4157], ["Fe", "1a", 0, 0, 0], ["Zn", "1b", 0, 0, 0.5], ["Zn", "2h", 0.5, 0.5, 0.2422]]}}, "notes_on_the_results": {"notes": ["The relaxed crystal is itself among the listed phases, one built by analogy with a form of Ti₈NiCu₃.", "No lower state came from starting with parallel or opposed spins. The first, coarse run had moments, which died in the relaxation."]}, "run_times": {"relaxation_and_ground_state": ["The learned potential PET-OMat, first guess at the structure, which DFT may not use (12 atoms): 9 s on 4 vCPUs (AMD EPYC).", "r²SCAN single point, 9 runs (12 atoms): from 12 s (242 k-points, light settings) to 55 s (242 k-points, spin-polarised, light settings) on 4 vCPUs (AMD EPYC), summing to 3.9 min.", "r²SCAN single point, 7 runs (24 atoms, spin-polarised, light settings): from 21 s (128 k-points) to 55 s (162 k-points) on 16 vCPUs (AMD EPYC), summing to 4.0 min.", "r²SCAN relaxation, 4 runs (12 atoms, 196 k-points, spin-polarised): from 11 s (4 steps) to 58 s (12 steps) on 16 vCPUs (AMD EPYC), summing to 2.3 min.", "r²SCAN single point, 3 runs (12 atoms, spin-polarised, light settings): from 63 s (200 k-points) to 1.8 min (324 k-points) on 4 vCPUs (AMD EPYC), summing to 4.0 min.", "r²SCAN single point with band energies (12 atoms, 242 k-points, bands at 147 k-points): 12 s on 16 vCPUs (AMD EPYC).", "Together these used 2.3 vCPU-hours."]}}